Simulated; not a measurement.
{"formula": "Ba2HgSb2", "space_group": "Cmc2_1", "property": "Mössbauer parameters", "of": {"nucleus": "121Sb"}, "method": {"name": "r²SCAN+rVV10", "program": "dft", "known_error": "In our tests its isomer shifts missed 16 measured ones by 0.5 mm/s on average, and its quadrupole couplings missed 83 measured ones of various elements, three of them Sb's, by 10% in the median."}, "notes": ["The parameters are for atoms at rest. Velocities are for the γ ray of 37.13 keV. The coupling is eQVzz, for the ground level's tabulated quadrupole moment Q of −543 mb (Stone, IAEA, INDC(NDS)-0833, 2021). A site's number counts its element's sites in the structure's order.", "The isomer shift is against InSb, from the density at the nucleus by a straight line that is fitted to the measured shifts of 16 sites. In our tests that line put InSb itself at +0.47 mm/s, and not at zero. How well it ranks similar crystals hasn't been tested.", "Spin–orbit coupling is left out, which can move the gradients at and beside Hg and Sb. In our tests it moved some heavy elements' by next to nothing, and Bi's in Bi₂Se₃ by over half.", "Where the asymmetry is near 1, the signs and Vzz's axis say little.", "The remaining notes are on the crystal's structure and ground state.", "The ground state's two gaps alone don't show whether spin–orbit coupling has inverted the bands.", "With spin–orbit coupling a gap in r²SCAN+rVV10 is usually too narrow, unless the bands are inverted, so it needn't be nearer the real one than the gap without."], "caution": "The crystal's structure or ground state is in some doubt; see the notes after the results.", "structure": {"cell": {"a": 4.904, "b": 18.288, "c": 8.347}, "sites": [["Ba", "4a", 0, 0.0285, 0], ["Ba", "4a", 0, 0.207, 0.3305], ["Hg", "4a", 0, 0.4097, 0.1561], ["Sb", "4a", 0, 0.1685, 0.7349], ["Sb", "4a", 0, 0.4333, 0.7901]], "relaxed_in": "r²SCAN+rVV10", "starting_structure": "a calculated one, made by putting other elements into a structure from the Materials Project or the Crystallography Open Database and relaxing it with the learned potential PET-OMat"}, "values": {"sites": {"Sb1": {"isomer_shift_mm_per_s": 0.38, "quadrupole_coupling_mm_per_s": 11.22, "Vzz_1e21_V_per_m2": -25.6, "asymmetry": 0.66, "Vzz_axis": "at 87° to its shortest bond (to Hg)"}, "Sb2": {"isomer_shift_mm_per_s": 0.43, "quadrupole_coupling_mm_per_s": 11.03, "Vzz_1e21_V_per_m2": -25.2, "asymmetry": 0.93, "Vzz_axis": "along a"}}, "mean_isomer_shift_mm_per_s": 0.4}, "ground_state": {"method": "r²SCAN+rVV10", "program": "dft", "energy_above_hull_meV_per_atom": 23, "magnetic_order": "none"}, "notes_on_the_results": {"notes": ["By Löwdin's projections, Sb1's valence shell holds 1.62 s and 4.06 p electrons, of which the p orbital along the axis of Vzz holds 1.46 electrons, and the two across it 1.30 each on average; Sb2's valence shell holds 1.59 s and 3.98 p electrons, of which the p orbital along the axis of Vzz holds 1.40 electrons, and the two across it 1.29 each on average. These counts move charge from anions to cations, so they compare only between sites with like neighbours, and to about 0.03 electron. In our tests an imbalance of under 0.2 electron followed the gradient poorly. In a few test crystals an s electron was worth about −19 mm/s of shift, and a p electron +1.", "The remaining notes are on the crystal's structure and ground state.", "The crystal lies 23 meV per atom above another structure of this formula, one built by analogy with a form of Ba₂HgBi₂, in space group Pbcm.", "In r²SCAN+rVV10, a gap as narrow as this crystal's is often half the real one, or less."]}, "run_times": {"this_property": ["r²SCAN+rVV10 single point with electric field gradients (10 atoms, 144 k-points): 60 s on 4 vCPUs (Intel Xeon).", "r²SCAN+rVV10 single point (10 atoms, 144 k-points): 86 s on 4 vCPUs (Intel Xeon).", "Together these used 9.7 vCPU-minutes."]}}